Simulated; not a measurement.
{"formula": "Ag2GeS3", "space_group": "Cmc2_1", "property": "point defect", "of": {"defect": "Ge on S's site", "site": ["S", "4a", 0, 0.3592, 0.8348]}, "method": {"name": "DD-RSH-CAM supercell at one k-point, with the atoms held where r²SCAN left them after a search in PBEsol, and corrected for its size", "program": "VASP 6.6.1, with our DFT code for the band gap and the permittivities, and pydefect 0.10.1 for the correction", "known_error": "This sort of defect wasn't checked systematically, but donors' levels deeper than 0.1 eV were 0.4 eV from measured ones on average, and anion vacancies' 0.2 eV."}, "notes": ["Only the nearest neighbours are listed, so longer bonds may be left out.", "The remaining notes are on the crystal's structure and ground state.", "r²SCAN puts Cu's and Ag's filled d levels too high, so such a compound's gap is typically 0.6 to 1.1 eV too narrow, and can close."], "caution": "Some of these results are doubtful; see the notes after them.", "structure": {"cell": {"a": 11.814, "b": 7.04, "c": 6.451}, "sites": [["Ag", "8b", 0.1549, 0.1475, 0], ["Ge", "4a", 0, 0.3407, 0.4713], ["S", "4a", 0, 0.3592, 0.8348], ["S", "8b", 0.1565, 0.1956, 0.3889]], "relaxed_in": "r²SCAN", "starting_structure": "a calculated one from the Materials Project"}, "values": {"host_band_gap_eV": 2.06, "stable_charges": [0, -1], "further_charges_may_be_stable": true, "transition_levels": [{"charges": "0/-1", "above_valence_band_eV": 1.32, "below_conduction_band_eV": 0.74}]}, "ground_state": {"method": "r²SCAN", "program": "our DFT code", "energy_above_hull_meV_per_atom": 5, "magnetic_order": "none"}, "notes_on_the_results": {"notes": ["Charges from +2 to −2 were calculated, in a supercell of 48 atoms whose images lie 9.5 Å apart. There, at one mean-value k-point, away from Γ, VASP relaxed 14 defect structures with PBEsol, and then, with r²SCAN, the best at each charge that the defect held. A relaxation stops, often at its first step in the second functional, once it is predicted to gain under 4 meV more in the first or 8 meV in the second, and that gain is counted. One that runs out of steps may have up to 50 meV left. The size correction (after Kumagai and Oba) uses a static permittivity of 9.7 to 11.6 by axis. Of two sites it is on the one that is lowest at a charge of −2, by 1.09 eV in PBEsol. Its other charges were started only there, and on another site its levels may differ.", "VASP then ran DD-RSH-CAM on five of the defect's structures and on the perfect cell, with the atoms held. Those are the states that were stable in r²SCAN or might become so, and the hybrid hasn't tested any other charge. The valence-band top is the perfect cell's highest level, moved by r²SCAN's step from its k-point to the true top, and the gap of 2.1 eV is DD-RSH-CAM's by our DFT code. DD-RSH-CAM's share of exact exchange falls from 100% at short range to 14% at long range, which is the inverse of the crystal's electronic permittivity, and is half way between at 0.4 Å.", "A charge of +1 isn't counted, since its last carriers may belong to the host, and stay near the defect only in so small a cell. But it may be a real state of the defect.", "As the Fermi level rises through the gap, the defect's charge seems to go from +1 to 0, then −1. (+1/0) isn't settled, and came out 0.22 eV above the valence-band top and 1.84 eV below the conduction-band bottom. (0/−1) lies 1.32 eV above the valence-band top and 0.74 eV below the conduction-band bottom.", "Counting from the valence-band top, the study from r²SCAN's energies, in HSE06's gap of 1.6 eV, has (0/−1) at 1.19 eV. That puts (0/−1) 0.45 eV below HSE06's conduction-band bottom.", "At a charge of −1, with one unpaired electron and 48% of the atoms' spin on one Ge, it has 2 Ge at 2.43 Å and 2 Ag at 2.54 Å, where S had 2 Ge at 2.29 to 2.35 Å and 2 Ag at 2.59 Å, and lies 0.4 Å off the site. At a charge of 0, it has 2 Ge at 2.49 Å and 2 Ag at 2.59 Å, where S had 2 Ge at 2.29 to 2.35 Å and 2 Ag at 2.59 Å, and lies 0.5 Å off the site. At a charge of +1, with one unpaired electron, it has 2 Ge at 2.50 to 2.55 Å and 2 Ag at 2.59 Å, where S had 2 Ge at 2.29 to 2.35 Å and 2 Ag at 2.59 Å, and lies 0.5 Å off the site.", "At a charge of +2, DD-RSH-CAM leaves a force of 0.7 eV/Å, net of any in the perfect cell, on an atom of a localised state that misses being stable by 0.16 eV, so that state might gain up to some tenths of an eV by relaxing.", "The remaining notes are on the crystal's structure and ground state.", "The crystal lies 5 meV per atom above another structure of this formula, one from our own calculations in space group Cc."]}, "run_times": {"this_property": ["Our DFT code, r²SCAN DFPT permittivity and Born charges with their ground state (12 atoms, 96 k-points, further k-points of its own for the field's response): 66 s on 16 vCPUs (AMD EPYC).", "Our DFT code, RPA@r²SCAN dielectric matrix at one q-point with its ground state (12 atoms, 4 k-points, 1,119 empty bands, 150 eV screening cutoff): 29 s on 16 vCPUs (AMD EPYC).", "Our DFT code, DD-RSH-CAM single point (12 atoms, 64 k-points): 1.8 min on 16 vCPUs (AMD EPYC).", "Our DFT code, DD-RSH-CAM's screened stand-in single point with band energies (12 atoms, 64 k-points, bands at 1 k-point): 98 s on 16 vCPUs (AMD EPYC).", "Our DFT code, r²SCAN single point (12 atoms, 36 k-points): 9 s on 4 vCPUs (AMD EPYC).", "Our DFT code, HSE06 single point with band energies (12 atoms, 64 k-points, bands at 1 k-point): 72 s on 16 vCPUs (AMD EPYC).", "Our DFT code, r²SCAN single point with band energies (12 atoms, 105 k-points, bands at 4 k-points): 18 s on 4 vCPUs (AMD EPYC).", "Our DFT code, r²SCAN DFPT Γ-point phonons, permittivity and Born charges with their ground state (12 atoms, 96 k-points, further k-points of its own for the field's response): 1.7 min on 16 vCPUs (AMD EPYC).", "pydefect, finite-size charge corrections, 18 runs: 2 to 3 s each on 4 vCPUs, summing to 37 s.", "Its runs, timed or not, include those on the perfect crystal, and the semilocal search for the defect's structures."]}}